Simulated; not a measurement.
{"formula": "C7H3BaNO4", "space_group": "C2/c", "property": "electric field gradients and quadrupole couplings", "method": {"name": "r²SCAN+rVV10", "program": "dft", "known_error": "In our tests on 74 crystals, 83 quadrupole couplings of various elements lay typically 10% from the measured ones, and within 25% four times in five, though small ones can be far off."}, "notes": ["The gradients are for atoms at rest. Vzz is the tensor's principal value of largest size. A coupling is the size of eQVzz/h, for the isotope's tabulated quadrupole moment Q (Stone, IAEA, INDC(NDS)-0833, 2021). A site's number counts its element's sites in the structure's order.", "Our tests had no ²H, and no ¹⁴N in a molecule. Where water or a CH₃, NH₃ or NH₄ group turns, a measured coupling is an average, and can be far smaller.", "The remaining notes are on the crystal's structure and ground state.", "The gap in r²SCAN+rVV10 is typically 20 to 30% too narrow, by our tests."], "structure": {"cell": {"a": 11.668, "b": 7.127, "c": 17.417, "beta": 93.21}, "sites": [["Ba", "8f", 0.1671, 0.145, 0.1942], ["C", "8f", 0.0391, 0.2112, 0.9036], ["C", "8f", 0.053, 0.2872, 0.4592], ["C", "8f", 0.0683, 0.2954, 0.5969], ["C", "8f", 0.0968, 0.1764, 0.9742], ["C", "8f", 0.1059, 0.3181, 0.3828], ["C", "8f", 0.1139, 0.3362, 0.5268], ["C", "8f", 0.1356, 0.3398, 0.6707], ["O", "8f", 0.0589, 0.2362, 0.3249], ["O", "8f", 0.1284, 0.2273, 0.7261], ["O", "8f", 0.1931, 0.4204, 0.3825], ["O", "8f", 0.1977, 0.4848, 0.6726], ["N", "8f", 0.0522, 0.2098, 0.0416], ["H", "8f", 0.0771, 0.1765, 0.85], ["H", "8f", 0.1826, 0.1166, 0.9766], ["H", "8f", 0.1971, 0.4015, 0.5243]], "relaxed_in": "r²SCAN+rVV10", "starting_structure": "a measured one from the Crystallography Open Database"}, "values": {"sites": {"Ba": {"Vzz_1e21_V_per_m2": -9.75, "asymmetry": 0.54, "isotope": "137Ba", "quadrupole_coupling_size_MHz": 55.6, "highest_NQR_line_MHz": 29.2}, "C1": {"Vzz_1e21_V_per_m2": 3.42, "asymmetry": 0.08}, "C2": {"Vzz_1e21_V_per_m2": 2.52, "asymmetry": 0.7}, "C3": {"Vzz_1e21_V_per_m2": 3.36, "asymmetry": 0.25}, "C4": {"Vzz_1e21_V_per_m2": 2.9, "asymmetry": 0.6}, "C5": {"Vzz_1e21_V_per_m2": 3.64, "asymmetry": 0.22}, "C6": {"Vzz_1e21_V_per_m2": 3.45, "asymmetry": 0.05}, "C7": {"Vzz_1e21_V_per_m2": 3.76, "asymmetry": 0.21}, "O1": {"Vzz_1e21_V_per_m2": -12.8, "asymmetry": 0.56, "isotope": "17O", "quadrupole_coupling_size_MHz": 7.95, "highest_NQR_line_MHz": 2.26}, "O2": {"Vzz_1e21_V_per_m2": -12.4, "asymmetry": 0.54, "isotope": "17O", "quadrupole_coupling_size_MHz": 7.7, "highest_NQR_line_MHz": 2.2}, "O3": {"Vzz_1e21_V_per_m2": -13.3, "asymmetry": 0.45, "isotope": "17O", "quadrupole_coupling_size_MHz": 8.26, "highest_NQR_line_MHz": 2.39}, "O4": {"Vzz_1e21_V_per_m2": -12.6, "asymmetry": 0.55, "isotope": "17O", "quadrupole_coupling_size_MHz": 7.79, "highest_NQR_line_MHz": 2.22}, "N": {"Vzz_1e21_V_per_m2": -9.28, "asymmetry": 0.31, "Vzz_axis": "at 58° to its shortest bond (to C)", "isotope": "14N", "quadrupole_coupling_size_MHz": 4.58, "highest_NQR_line_MHz": 3.79}, "H1": {"Vzz_1e21_V_per_m2": 2.78, "asymmetry": 0.04, "isotope": "2H", "quadrupole_coupling_size_MHz": 0.192, "highest_NQR_line_MHz": 0.146}, "H2": {"Vzz_1e21_V_per_m2": 2.81, "asymmetry": 0.06, "isotope": "2H", "quadrupole_coupling_size_MHz": 0.194, "highest_NQR_line_MHz": 0.149}, "H3": {"Vzz_1e21_V_per_m2": 2.95, "asymmetry": 0.02, "isotope": "2H", "quadrupole_coupling_size_MHz": 0.204, "highest_NQR_line_MHz": 0.154}}}, "ground_state": {"method": "r²SCAN+rVV10", "program": "dft", "energy_above_hull_meV_per_atom": 190, "magnetic_order": "none"}, "notes_on_the_results": {"notes": ["By Löwdin's projections, N's p orbital along the axis of Vzz holds 1.58 electrons, and the two across it 1.15 each on average. These counts move charge from anions to cations, so they compare only between sites with like neighbours, and to about 0.03 electron. In our tests such counts followed large changes of a gradient, but not always those of about 10%."]}, "run_times": {"this_property": ["r²SCAN+rVV10 single point with electric field gradients (64 atoms, 72 k-points): 25 s on 16 vCPUs (AMD EPYC).", "r²SCAN+rVV10 single point (64 atoms, 72 k-points): 41 s on 16 vCPUs (AMD EPYC).", "Together these used 18 vCPU-minutes."]}}